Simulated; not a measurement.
{"formula": "MgHfGa6", "space_group": "P4/mmm", "property": "electric field gradients and quadrupole couplings", "method": {"name": "r²SCAN", "program": "dft", "known_error": "In our tests on 74 crystals, 83 quadrupole couplings of various elements lay typically 10% from the measured ones, and within 25% four times in five, though small ones can be far off."}, "notes": ["The gradients are for atoms at rest. Vzz is the tensor's principal value of largest size. A coupling is the size of eQVzz/h, for the isotope's tabulated quadrupole moment Q (Stone, IAEA, INDC(NDS)-0833, 2021). A site's number counts its element's sites in the structure's order.", "Spin–orbit coupling is left out, which can move the gradients at and beside Hf. In our tests it moved some heavy elements' by next to nothing, and Bi's in Bi₂Se₃ by over half."], "caution": "Some of these results are doubtful; see the notes after them.", "values": {"sites": {"Mg": {"Vzz_1e21_V_per_m2": -0.56, "asymmetry": 0.0, "isotope": "25Mg", "quadrupole_coupling_size_MHz": 2.69, "highest_NQR_line_MHz": 0.808}, "Hf": {"Vzz_1e21_V_per_m2": 1.57, "asymmetry": 0.0, "isotope": "177Hf", "quadrupole_coupling_size_MHz": 128, "highest_NQR_line_MHz": 27.5}, "Ga1": {"Vzz_1e21_V_per_m2": -8.17, "asymmetry": 0.1, "Vzz_axis": "at right angles to c (towards a neighbouring Hf)", "isotope": "69Ga", "quadrupole_coupling_size_MHz": 33.8, "highest_NQR_line_MHz": 16.9}, "Ga2": {"Vzz_1e21_V_per_m2": 5.65, "asymmetry": 0.04, "Vzz_axis": "at right angles to c", "isotope": "69Ga", "quadrupole_coupling_size_MHz": 23.3, "highest_NQR_line_MHz": 11.7}}}, "structure": {"cell": {"a": 5.835, "c": 3.999}, "sites": [["Mg", "1a", 0, 0, 0], ["Hf", "1c", 0.5, 0.5, 0], ["Ga", "2f", 0, 0.5, 0], ["Ga", "4k", 0.2471, 0.2471, 0.5]], "relaxed_in": "r²SCAN", "starting_structure": "a calculated one from the Alexandria database"}, "ground_state": {"method": "r²SCAN", "program": "dft", "energy_above_hull_meV_per_atom": 74, "magnetic_order": "none"}, "notes_on_the_results": {"notes": ["By Löwdin's projections, Ga1's p orbital along the axis of Vzz holds 0.81 electrons, and the two across it 0.67 each on average; Ga2's p orbital along the axis of Vzz holds 0.61 electrons, and the two across it 0.79 each on average. These counts move charge from anions to cations, so they compare only between sites with like neighbours, and to about 0.03 electron. In our tests an imbalance of under 0.2 electron followed the gradient poorly.", "At Mg and Hf, a coarser mesh of k-points may change the gradient by up to a quarter, or by 0.04 × 10²¹ V/m² where it is small."]}, "run_times": {"this_property": ["r²SCAN single point with electric field gradients (8 atoms, 2,744 k-points): 17 s on 16 vCPUs (AMD EPYC).", "r²SCAN single point with electric field gradients (8 atoms, 1,408 k-points): 32 s on 4 vCPUs (AMD EPYC).", "r²SCAN single point (8 atoms, 648 k-points): 22 s on 4 vCPUs (AMD EPYC).", "Together these used 8.1 vCPU-minutes."]}}